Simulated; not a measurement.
{"series": "Ions by the loss of F from TaHₙF, in the gas", "what_changes": "the number of H ligands, n", "about": "These values are gathered from the members' own records, and the series may have further members that aren't given here. A pair of members is compared in the methods that have both. The methods disagree on it if two put it in opposite orders, each by more than any stated margin, and it's otherwise too close to tell if one is within that margin. Signs are counted likewise. A percentage is null where the mean size is within the margin. Agreement between methods doesn't show that they're right.", "quantities": [{"quantity": "the threshold at 0 K of dissociative attachment, with the electron on what is lost, in eV", "methods_and_checks": ["A threshold is the least energy that an electron has to bring for the parts at rest, with no barrier or resonance calculated, and a negative one means that the step gives out energy. Single points in PySCF, in a triple-zeta basis with diffuse functions (quadruple zeta for CCSD(T)), on ωB97X-D3(BJ) structures, with a shared spin–orbit shift and, unless the value is vertical, zero-point energy. A member may never have been made. Each ion has the lowest form that any start reached. Other isomers weren't searched for, and may lie lower. Thresholds of attachment aren't checked against measurements."], "members": [{"member": "e⁻ + TaF → Ta + F⁻", "note": "The spin–orbit shift, which is only rough for a transition metal's ions, is 0.18 eV for this value. In the reference determinant of CCSD(T), TaF is a mixture of spins (⟨S²⟩ is 2.16, against 2.00 for a pure triplet), which makes CCSD(T) and B2GP-PLYP-D3(BJ) less sure. Its own record has more doubts.", "ωB97M-V": 2.58, "PBE0-D3(BJ)": 2.66, "r²SCAN-D4": 2.73, "B2GP-PLYP-D3(BJ)": 2.52, "CCSD(T)": 2.66}, {"member": "e⁻ + TaHF → TaH + F⁻", "note": "The methods disagree on the spin of TaH: the quintet is lower in PBE0-D3(BJ) and r²SCAN-D4, by up to 0.21 eV. The relaxed TaH is taken as the triplet in every method. The spin–orbit shift, which is only rough for a transition metal's ions, is 0.32 eV for this value. Its own record has more doubts.", "ωB97M-V": 2.93, "PBE0-D3(BJ)": 3.26, "r²SCAN-D4": 3.23, "B2GP-PLYP-D3(BJ)": 2.99, "CCSD(T)": 2.95}, {"member": "e⁻ + TaH2F → TaH2 + F⁻", "note": "The doublet of TaH2 lies too close to its quartet to be sure of its spin.", "ωB97M-V": 3.56, "PBE0-D3(BJ)": 3.51, "r²SCAN-D4": 3.6, "B2GP-PLYP-D3(BJ)": 3.57, "CCSD(T)": 3.56}], "agreement": {"margin": 0.05, "all methods": {"on_each_member's_sign": {"agree": 3, "disagree": 0}, "on_each_pair's_order": {"agree": 3, "disagree": 0}}, "PBE0-D3(BJ) against ωB97M-V": {"on_each_member's_sign": {"agree": 3, "disagree": 0}, "on_each_pair's_order": {"agree": 3, "disagree": 0}, "mean_difference": 0.12, "mean_absolute_difference_as_percent_of_the_mean_size": 5.1, "mean_absolute_difference_in_changes_between_members_as_percent_of_their_mean_size": 38.8}, "r²SCAN-D4 against ωB97M-V": {"on_each_member's_sign": {"agree": 3, "disagree": 0}, "on_each_pair's_order": {"agree": 3, "disagree": 0}, "mean_difference": 0.163, "mean_absolute_difference_as_percent_of_the_mean_size": 5.4, "mean_absolute_difference_in_changes_between_members_as_percent_of_their_mean_size": 26.5}, "B2GP-PLYP-D3(BJ) against ωB97M-V": {"on_each_member's_sign": {"agree": 3, "disagree": 0}, "on_each_pair's_order": {"agree": 3, "disagree": 0}, "mean_difference": 0.00333, "mean_absolute_difference_as_percent_of_the_mean_size": 1.4, "mean_absolute_difference_in_changes_between_members_as_percent_of_their_mean_size": 12.2}, "CCSD(T) against ωB97M-V": {"on_each_member's_sign": {"agree": 3, "disagree": 0}, "on_each_pair's_order": {"agree": 3, "disagree": 0}, "mean_difference": 0.0333, "mean_absolute_difference_as_percent_of_the_mean_size": 1.1, "mean_absolute_difference_in_changes_between_members_as_percent_of_their_mean_size": 8.2}}}, {"quantity": "the threshold at 0 K of dissociative ionisation, in eV", "methods_and_checks": ["A threshold is the least energy that an electron has to bring for the parts at rest, with no barrier or resonance calculated, and a negative one means that the step gives out energy. Single points in PySCF, in a triple-zeta basis with diffuse functions (quadruple zeta for CCSD(T)), on ωB97X-D3(BJ) structures, with a shared spin–orbit shift and, unless the value is vertical, zero-point energy. A member may never have been made. Each ion has the lowest form that any start reached. Other isomers weren't searched for, and may lie lower. The check that follows covers only the members that are marked as within it. On 16 measured thresholds of dissociative ionisation (of halomethanes, three hydrides and three carbonyls), ωB97M-V is off by a mean of 0.25 eV (2.1%), which passes the limit of 3% that was set beforehand, as do its trends."], "members": [{"member": "e⁻ + TaF → Ta⁺ + F + 2 e⁻", "note": "In the reference determinant of CCSD(T), TaF is a mixture of spins (⟨S²⟩ is 2.16, against 2.00 for a pure triplet), which makes CCSD(T) and B2GP-PLYP-D3(BJ) less sure. One determinant may give only part of the spin–orbit lowering of the free Ta⁺, so thresholds that produce it may be too high.", "ωB97M-V": 13.62, "PBE0-D3(BJ)": 13.27, "r²SCAN-D4": 13.27, "B2GP-PLYP-D3(BJ)": 13.49, "CCSD(T)": 13.64}, {"member": "e⁻ + TaHF → TaH⁺ + F + 2 e⁻", "note": "The doublet of TaHF lies too close to its quartet to be sure of its spin.", "ωB97M-V": 13.59, "PBE0-D3(BJ)": 13.57, "r²SCAN-D4": 13.73, "B2GP-PLYP-D3(BJ)": 13.56, "CCSD(T)": 13.62}, {"member": "e⁻ + TaH2F → TaH2⁺ + F + 2 e⁻", "ωB97M-V": 14.24, "PBE0-D3(BJ)": 14.19, "r²SCAN-D4": 14.36, "B2GP-PLYP-D3(BJ)": 14.22, "CCSD(T)": 14.26}], "agreement": {"margin": 0.05, "all methods": {"on_each_member's_sign": {"agree": 3, "disagree": 0}, "on_each_pair's_order": {"agree": 2, "disagree": 0, "too_close_to_tell": 1}}, "PBE0-D3(BJ) against ωB97M-V": {"on_each_member's_sign": {"agree": 3, "disagree": 0}, "on_each_pair's_order": {"agree": 2, "disagree": 0, "too_close_to_tell": 1}, "mean_difference": -0.14, "mean_absolute_difference_as_percent_of_the_mean_size": 1.0, "mean_absolute_difference_in_changes_between_members_as_percent_of_their_mean_size": 50.8}, "r²SCAN-D4 against ωB97M-V": {"on_each_member's_sign": {"agree": 3, "disagree": 0}, "on_each_pair's_order": {"agree": 2, "disagree": 0, "too_close_to_tell": 1}, "mean_difference": -0.03, "mean_absolute_difference_as_percent_of_the_mean_size": 1.5, "mean_absolute_difference_in_changes_between_members_as_percent_of_their_mean_size": 75.4}, "B2GP-PLYP-D3(BJ) against ωB97M-V": {"on_each_member's_sign": {"agree": 3, "disagree": 0}, "on_each_pair's_order": {"agree": 2, "disagree": 0, "too_close_to_tell": 1}, "mean_difference": -0.06, "mean_absolute_difference_as_percent_of_the_mean_size": 0.4, "mean_absolute_difference_in_changes_between_members_as_percent_of_their_mean_size": 16.9}, "CCSD(T) against ωB97M-V": {"on_each_member's_sign": {"agree": 3, "disagree": 0}, "on_each_pair's_order": {"agree": 2, "disagree": 0, "too_close_to_tell": 1}, "mean_difference": 0.0233, "mean_absolute_difference_as_percent_of_the_mean_size": 0.2, "mean_absolute_difference_in_changes_between_members_as_percent_of_their_mean_size": 1.5}}}, {"quantity": "the threshold at 0 K of dissociative attachment, with the electron on what remains, in eV", "methods_and_checks": ["A threshold is the least energy that an electron has to bring for the parts at rest, with no barrier or resonance calculated, and a negative one means that the step gives out energy. Single points in PySCF, in a triple-zeta basis with diffuse functions (quadruple zeta for CCSD(T)), on ωB97X-D3(BJ) structures, with a shared spin–orbit shift and, unless the value is vertical, zero-point energy. A member may never have been made. Each ion has the lowest form that any start reached. Other isomers weren't searched for, and may lie lower. Thresholds of attachment aren't checked against measurements."], "members": [{"member": "e⁻ + TaF → Ta⁻ + F", "note": "The spin–orbit shift, which is only rough for a transition metal's ions, is 0.13 eV for this value. In the reference determinant of CCSD(T), TaF is a mixture of spins (⟨S²⟩ is 2.16, against 2.00 for a pure triplet), which makes CCSD(T) and B2GP-PLYP-D3(BJ) less sure. Its own record has more doubts.", "ωB97M-V": 6.13, "PBE0-D3(BJ)": 5.74, "r²SCAN-D4": 5.8, "B2GP-PLYP-D3(BJ)": 6.08, "CCSD(T)": 6.02}, {"member": "e⁻ + TaHF → TaH⁻ + F", "note": "The doublet of TaHF lies too close to its quartet to be sure of its spin.", "ωB97M-V": 5.56, "PBE0-D3(BJ)": 5.59, "r²SCAN-D4": 5.75, "B2GP-PLYP-D3(BJ)": 5.69, "CCSD(T)": 5.5}, {"member": "e⁻ + TaH2F → TaH2⁻ + F", "note": "The methods disagree on the spin of TaH2⁻: the quintet is lower in PBE0-D3(BJ) and r²SCAN-D4, by up to 0.20 eV. The relaxed TaH2⁻ is taken as the triplet in every method. In the reference determinant of B2GP-PLYP-D3(BJ), TaH2⁻ is a mixture of spins (⟨S²⟩ is 2.36, against 2.00 for a pure triplet), which makes B2GP-PLYP-D3(BJ) less sure.", "ωB97M-V": 5.98, "PBE0-D3(BJ)": 5.93, "r²SCAN-D4": 6.11, "B2GP-PLYP-D3(BJ)": 6.1, "CCSD(T)": 5.85}], "agreement": {"margin": 0.05, "all methods": {"on_each_member's_sign": {"agree": 3, "disagree": 0}, "on_each_pair's_order": {"agree": 1, "disagree": 1, "too_close_to_tell": 1}}, "PBE0-D3(BJ) against ωB97M-V": {"on_each_member's_sign": {"agree": 3, "disagree": 0}, "on_each_pair's_order": {"agree": 2, "disagree": 1}, "mean_difference": -0.137, "mean_absolute_difference_as_percent_of_the_mean_size": 2.7, "mean_absolute_difference_in_changes_between_members_as_percent_of_their_mean_size": 73.7}, "r²SCAN-D4 against ωB97M-V": {"on_each_member's_sign": {"agree": 3, "disagree": 0}, "on_each_pair's_order": {"agree": 1, "disagree": 1, "too_close_to_tell": 1}, "mean_difference": -0.00333, "mean_absolute_difference_as_percent_of_the_mean_size": 3.7, "mean_absolute_difference_in_changes_between_members_as_percent_of_their_mean_size": 91.2}, "B2GP-PLYP-D3(BJ) against ωB97M-V": {"on_each_member's_sign": {"agree": 3, "disagree": 0}, "on_each_pair's_order": {"agree": 2, "disagree": 0, "too_close_to_tell": 1}, "mean_difference": 0.0667, "mean_absolute_difference_as_percent_of_the_mean_size": 1.7, "mean_absolute_difference_in_changes_between_members_as_percent_of_their_mean_size": 31.6}, "CCSD(T) against ωB97M-V": {"on_each_member's_sign": {"agree": 3, "disagree": 0}, "on_each_pair's_order": {"agree": 3, "disagree": 0}, "mean_difference": -0.1, "mean_absolute_difference_as_percent_of_the_mean_size": 1.7, "mean_absolute_difference_in_changes_between_members_as_percent_of_their_mean_size": 12.3}}}]}